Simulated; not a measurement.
{"formula": "V3Fe3C", "space_group": "Fd-3m", "property": "plasma frequency and Fermi velocity", "method": {"name": "r²SCAN", "program": "The DFT code and BoltzTraP2 26.3.1", "known_error": "In our tests on 28 metals, its plasma frequencies missed the measured ones by 13% in the median and were mostly too high, most of all in the magnets Fe and FeSn, at 1.7 and 2.6 times the measured."}, "notes": ["BoltzTraP2 interpolated the bands from 165 irreducible k-points. The sums over the Fermi surface are at 300 K, without spin–orbit coupling. The plasma frequency is Drude's, unscreened. All electrons are taken to have one mean free path λ, which isn't calculated. Correlations that make electrons heavier are left out.", "These are the figures of the magnetic order that is given, and can change much with that order.", "The remaining notes are on the crystal's structure and ground state.", "r²SCAN puts the magnetic metals Cr, Fe and Co too low in energy beside many of their compounds, so one that has been made can seem unstable, most of all where that element is among its competing phases.", "r²SCAN can give a metal moments that are too large, or that the real one lacks, and can choose the wrong order."], "values": {"plasma_frequency_eV": 2.19, "rms_fermi_velocity_1e5_m_per_s": 1.7, "resistivity_times_mean_free_path_1e-16_ohm_m2": 18.9, "spin_polarisation_of_current_percent": 3}, "structure": {"origin_choice": 2, "cell": {"a": 10.857}, "sites": [["V", "48f", 0.4357, 0.125, 0.125], ["Fe", "16c", 0, 0, 0], ["Fe", "32e", 0.2098, 0.2098, 0.2098], ["C", "16d", 0.5, 0.5, 0.5]], "relaxed_in": "r²SCAN", "starting_structure": "a calculated one from the Materials Project"}, "ground_state": {"method": "r²SCAN", "program": "dft", "energy_above_hull_meV_per_atom": 98, "magnetic_order": "ferrimagnetic"}, "notes_on_the_results": {"notes": ["The mean plasma frequency is 1.57 eV for the majority spin and 1.52 eV for the minority spin, which add in squares. In these sums the two spins have 0.39 and 0.34 states per eV and atom, with root-mean-square velocities of 1.67 and 1.73 × 10⁵ m/s. With one relaxation time, the current's spin polarisation is 3%, in favour of the majority spin."]}, "run_times": {"this_property": ["r²SCAN single point with band energies, 10 runs (28 atoms, 7×7×7 k-mesh, spin-polarised): from 27 s (bands at 16 k-points) to 79 s (bands at 165 k-points) on 16 vCPUs (AMD EPYC), summing to 9.8 min.", "BoltzTraP2, band interpolation and Boltzmann transport, 4 runs (28 atoms): from 10 s (31 bands, 16 irreducible k-points) to 13 s (31 bands, 165 irreducible k-points) on 4 vCPUs (AMD EPYC), summing to 44 s.", "Together these used 2.7 vCPU-hours."]}}